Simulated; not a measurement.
{"formula": "CuMg6ZnO8", "space_group": "P4/mmm", "property": "electronic permittivity and Born charges", "method": {"name": "HSE06 perturbation theory, with the ions held, on the structure from r²SCAN, in its magnetic order", "program": "dft", "known_error": "In our tests of HSE06 on 15 magnetic insulators, beside four in which it gave no value or didn't finish, the electronic permittivity was typically 6% from the measured one, and no crystal's mean error was much over 10%, except in two compounds of Eu, whose values were 20 and 51% too high."}, "notes": ["HSE06, or a U, can also open a gap in a crystal that is really a metal, and an insulator's response then doesn't apply to it.", "The indices and the reflectance, at normal incidence, hold well below the gap and above the vibrations, and the polarisability is by Clausius and Mossotti's relation.", "Tensors have x along a and y in the plane of a and b, and a Born tensor is that of the atom at its site's listed position, with a row for each direction of the field. An element's sites are numbered in the structure's order.", "The structure's stability wasn't tested in HSE06.", "The remaining notes are on the crystal's structure and ground state.", "Without a U, r²SCAN can turn an insulating oxide or halide with moments into a metal.", "r²SCAN can give a metal moments that are too large, or that the real one lacks, and can choose the wrong order."], "caution": "Some of these results are doubtful; see the notes after them.", "values": {"electronic_permittivity": 3.49, "refractive_index": 1.87, "principal_refractive_indices": [1.867, 1.867, 1.867], "birefringence": 0.0, "reflectance_below_the_gap": 0.091, "electronic_polarisability_Å3_per_formula_unit": 16.2, "electronic_permittivity_tensor": [[3.49, 0, 0], [0, 3.49, 0], [0, 0, 3.49]], "born_charges_e": [{"site": "Cu", "mean": 2.1, "tensor": [[2.14, 0, 0], [0, 2.14, 0], [0, 0, 2.03]]}, {"site": "Mg1", "mean": 2.16, "tensor": [[2.01, 0, 0], [0, 2.01, 0], [0, 0, 2.45]]}, {"site": "Mg2", "mean": 2.07, "tensor": [[1.98, 0, 0], [0, 1.98, 0], [0, 0, 2.23]]}, {"site": "Mg3", "mean": 2.01, "tensor": [[2.02, 0, 0], [0, 2.0, 0], [0, 0, 2.01]]}, {"site": "Zn", "mean": 2.26, "tensor": [[2.37, 0, 0], [0, 2.37, 0], [0, 0, 2.05]]}, {"site": "O1", "mean": -2.1, "tensor": [[-2.01, 0, 0], [0, -1.99, 0], [0, 0, -2.29]]}, {"site": "O2", "mean": -2.16, "tensor": [[-2.45, 0, 0], [0, -2.47, 0], [0, 0, -1.55]]}, {"site": "O3", "mean": -2.02, "tensor": [[-1.84, 0, 0], [0, -1.84, 0], [0, 0, -2.37]]}, {"site": "O4", "mean": -2.04, "tensor": [[-1.97, 0, 0], [0, -1.97, 0], [0, 0, -2.2]]}]}, "structure": {"cell": {"a": 4.224, "c": 8.388}, "sites": [["Cu", "1a", 0, 0, 0], ["Mg", "1b", 0, 0, 0.5], ["Mg", "1d", 0.5, 0.5, 0.5], ["Mg", "4i", 0, 0.5, 0.2475], ["Zn", "1c", 0.5, 0.5, 0], ["O", "2e", 0, 0.5, 0.5], ["O", "2f", 0, 0.5, 0], ["O", "2g", 0, 0, 0.2497], ["O", "2h", 0.5, 0.5, 0.2523]], "relaxed_in": "r²SCAN", "starting_structure": "a calculated one from the Alexandria database"}, "ground_state": {"method": "r²SCAN", "program": "dft", "energy_above_hull_meV_per_atom": 36, "magnetic_order": "ferromagnetic", "kind_of_order_is_decided_in_this_method": false}, "notes_on_the_results": {"notes": ["The crystal has no gap in r²SCAN, and a separate run found one of 0.95 eV in HSE06.", "Where the gap without exact exchange is narrow or closed, as it is here, HSE06's electronic permittivity can be far off.", "The remaining notes are on the crystal's structure and ground state.", "Another structure of this formula, one from the Materials Project in space group P4/mmm too but with its atoms arranged differently, lies 5 meV per atom below the crystal.", "The magnetic order is undecided, since the lowest states are too close to rank with confidence.", "The Cu ions lie on a symmetry axis and, by a rough count from the net moment, may have their d level partly filled, and no run started from a Jahn–Teller distortion that alternates from ion to ion. So r²SCAN could have missed a gap that needs such a distortion, or an order of the orbitals or charges.", "The ground state's Fermi level lies about 1.1 eV below a gap of about 1.4 eV, with 1 hole between them for every 16 atoms."]}, "run_times": {"this_property": ["HSE06 single point (16 atoms, 75 k-points, spin-polarised): 34 s on 16 vCPUs (Intel Xeon).", "HSE06 DFPT permittivity and Born charges with their ground state (16 atoms, 75 k-points, further k-points of its own for the field's response, spin-polarised): 5.5 min on 32 vCPUs (Intel Xeon).", "Together these used 3.1 vCPU-hours."]}}